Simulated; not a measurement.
{"formula": "In2AsP", "space_group": "I-42d", "property": "point defect", "of": {"defect": "O on P's site"}, "method": {"name": "HSE06 supercell at one k-point, with the atoms held where r²SCAN+rVV10 left them after a search in PBEsol, and corrected for its size", "program": "VASP 6.6.1, with our DFT code for the band gap and the permittivities, and pydefect 0.10.1 for the correction", "known_error": "Twenty donors' levels were 0.13 eV from measured ones on average, but the eight deeper than 0.1 eV were 0.3 off and the worst 1.2."}, "notes": ["Charges from +1 to −1 were calculated, in a supercell of 48 atoms whose images lie 11.2 Å apart. There, at one mean-value k-point, away from Γ, VASP relaxed six defect structures with PBEsol, and then, with r²SCAN+rVV10, the best at each charge that the defect held. A relaxation stops, often at its first step in the second functional, once it is predicted to gain under 4 meV more in the first or 8 meV in the second, and that gain is counted. One that runs out of steps may have up to 50 meV left. The size correction (after Kumagai and Oba) uses a static permittivity of 13.9.", "A DX centre isn't ruled out, since the search has missed that deep state of charge −1 in other such donors. Only the nearest neighbours are listed, so longer bonds may be left out.", "A shallow level's depth isn't the hybrid's own, since the model takes its mass and permittivity from the study in r²SCAN."], "caution": "The crystal's structure or ground state is in some doubt; see the notes after the results.", "structure": {"cell": {"a": 5.984, "c": 11.958}, "sites": [["In", "8d", 0.2606, 0.25, 0.125], ["As", "4a", 0, 0, 0], ["P", "4b", 0, 0, 0.5]], "relaxed_in": "r²SCAN+rVV10", "starting_structure": "a calculated one from the Alexandria database"}, "values": {"host_band_gap_eV": 0.91, "stable_charges": [1, 0], "transition_levels": [{"charges": "+1/0", "above_valence_band_eV": 0.91, "below_conduction_band_eV": 0.0, "kind": "shallow donor"}]}, "ground_state": {"method": "r²SCAN+rVV10", "program": "our DFT code", "energy_above_hull_meV_per_atom": 2, "magnetic_order": "none"}, "notes_on_the_results": {"notes": ["VASP then ran HSE06 on three of the defect's structures and on the perfect cell, with the atoms held. Those are the states that were stable in r²SCAN or might become so, and the hybrid hasn't tested any other charge. The valence-band top is the perfect cell's highest level, moved by r²SCAN's step from its k-point to the true top, and the gap of 0.9 eV is HSE06's by our DFT code.", "As the Fermi level rises through the gap, the defect's charge goes from +1 to 0. (+1/0) is shallow: no deeper state of its electron was found, and a hydrogen-like model with a calculated band mass of 0.069 free-electron masses binds it by under 0.01 eV. No negative state was found to be stable in the gap (though the crossing (+1/−1) lies only 0.21 eV inside the conduction band).", "Counting from the valence-band top, the study from r²SCAN+rVV10's energies, in the same gap, has (+1/0) at 0.86 eV.", "At a charge of +1, it has 4 In at 2.33 Å, where P had 4 In at 2.55 Å.", "The remaining notes are on the crystal's structure and ground state.", "At its size, the gap in r²SCAN+rVV10 is typically 20 to 40% too narrow, by our tests, and can be under half the real one."]}, "run_times": {"this_property": ["Our DFT code, r²SCAN single point, 2 runs (8 atoms): 8 s (75 k-points) and 11 s (200 k-points) on 4 vCPUs (AMD EPYC).", "Our DFT code, r²SCAN single point with band energies, 3 runs (8 atoms): from 8 s (147 k-points, bands at 3 k-points) to 22 s (147 k-points, bands at 70 k-points) on 4 vCPUs (AMD EPYC), summing to 42 s.", "Our DFT code, HSE06 single point (8 atoms, 75 k-points): 27 s on 16 vCPUs (AMD EPYC).", "Our DFT code, r²SCAN DFPT Γ-point phonons, permittivity and Born charges with their ground state (8 atoms, 200 k-points, further k-points of its own for the field's response): 44 s on 16 vCPUs (AMD EPYC).", "pydefect, finite-size charge corrections, 8 runs: 2 to 3 s each on 4 vCPUs, summing to 18 s.", "Its runs, timed or not, include those on the perfect crystal, and the semilocal search for the defect's structures."]}}